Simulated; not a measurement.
{"formula": "Cu4O3", "space_group": "I4_1/amd", "property": "thermal expansion", "method": {"name": "the quasi-harmonic approximation to first order (Grüneisen's relation), by finite displacements in r²SCAN", "program": "The DFT code for the forces and stresses, with our own scripts for the phonons and their sums", "known_error": "In our test of r²SCAN on 31 insulators without moments, mostly simple and all bonded in three dimensions, the mean coefficient near 300 K was typically 9% from the measured one, and nine in ten were within 20%, while the seven whose axes were compared, all uniaxial, were typically 1 × 10⁻⁶/K off along an axis and 4 at worst, which a crystal that expands more may exceed."}, "notes": ["The phonons are frozen waves at 3 special wavevectors, in supercells of up to 56 atoms, with the crystal pulled and pushed by up to 0.8%.", "The modes and the stiffness are kept as at 0 K, so above 300 K a real crystal's coefficient usually rises further than these do.", "The full quasi-harmonic approximation, which lets the crystal soften as it swells and here, as a simplification, takes each frequency as a straight line in the strain, tends to overshoot in insulators.", "The listed modes are at the volume of 0 K, and their Grüneisen parameters are for pressure from all sides. A single mode's is less sure than a group's, above all at a low frequency.", "Left out are defects, melting and other changes of phase, and any anharmonicity beyond the modes' shift with strain.", "The spins are held in their order of 0 K at every temperature, so the change of volume as that order is lost, as in Invar, is left out too, as is their heat capacity.", "Heat's excitation of an ion's low-lying d or f levels isn't calculated, so where such levels are unequally filled the axes can be far off.", "A mean coefficient is over the directions, and at one temperature unless a range is named. The bulk moduli are Reuss's bound. Those at 0 and 300 K are the static lattice's at those temperatures' volumes, so they have only the softening that comes from swelling. The modes are grouped by frequency, and their Grüneisen parameters are weighted by heat capacity. Those, the thermal pressures and any compliances are at the volume of 0 K with zero-point motion, and the mean coefficient is the thermal pressure over three times the modulus there.", "Wavevectors q are in the reciprocal axes of the conventional cell.", "The remaining notes are on the crystal's structure and ground state.", "r²SCAN binds monovalent Cu in oxides too weakly against divalent Cu and the metal, by about 0.1 eV for each Cu atom in our test against measurement. So it makes Cu₂O unstable against CuO and Cu, though the real one is stable.", "r²SCAN can choose the wrong magnetic order, or give one to a crystal that really has none."], "caution": "The crystal's structure or ground state is in some doubt; see the notes after the results.", "values": {"mean_linear_expansion_at_300_K_1e-6_per_K": 4.7, "expansion_by_axis_at_300_K_1e-6_per_K": {"a": 7.8, "b": 7.8, "c": -1.5}, "thermal_pressure_by_axis_at_300_K_MPa_per_K": {"a": 1.8, "b": 1.8, "c": 1.6}, "compliances_at_0_K_per_TPa": {"S11 + S12": 7.28, "S13": -3.46, "S33": 7.06}, "mean_linear_expansion_by_temperature_1e-6_per_K": {"100 K": 0.8, "200 K": 3.1, "300 K": 4.7, "400 K": 5.6, "500 K": 6.0, "700 K": 6.5, "1000 K": 6.7, "1300 K": 6.8}, "mean_linear_expansion_from_300_to_1000_K_1e-6_per_K": 6.2, "fully_quasi_harmonic_expansion_at_300_K_1e-6_per_K": 4.8, "mean_gruneisen_parameter_at_300_K": 0.65, "mean_frequency_by_third_of_the_modes_cm-1": {"lowest": 99, "middle": 266, "highest": 559}, "gruneisen_parameter_by_third_of_the_modes": {"lowest": 0.0, "middle": 0.9, "highest": 1.3}, "part_of_mean_expansion_by_third_of_the_modes_1e-6_per_K": {"lowest": 0.0, "middle": 2.5, "highest": 2.3}, "thermal_pressure_at_300_K_MPa_per_K": 1.8, "zero_point_swelling_percent_of_volume": 0.69, "volume_at_300_K_Å3_per_atom": 11.93, "density_at_300_K_g_per_cm3": 6.01, "static_bulk_modulus_GPa": 132, "bulk_modulus_at_0_K_GPa": 129, "bulk_modulus_at_300_K_GPa": 128, "heat_capacity_at_constant_pressure_at_300_K_J_per_K_mol_atoms": 20.1, "specific_heat_at_300_K_J_per_g_K": 0.466, "calculated_wavevectors": [{"at": "q = (1/4, 1/4, 1/2)", "percent_of_zone": 50.0, "modes_as_cm-1_and_gruneisen_parameter": [[54, -0.9], [65, -0.7], [73, 0.4], [75, -0.6], [83, 0.4], [98, 0.8], [103, 0.0], [105, -0.3], [110, 0.0], [112, 0.6], [114, 0.6], [128, 0.2], [142, -0.2], [144, 0.0], [146, 0.3], [148, 0.1], [155, -0.1], [168, 0.7], [190, 0.38], [203, 0.63], [234, 0.71], [274, 1.4], [282, 1.41], [311, 1.24], [360, 1.9], [361, 1.95], [436, 1.91], [440, 1.91], [481, 1.36], [486, 1.51], [503, 1.54], [517, 1.43], [523, 1.57], [534, 1.49], [550, 1.0], [551, 0.98], [574, 1.42], [600, 1.48], [611, 0.98], [612, 0.96], [638, 1.35], [645, 1.34]]}, {"at": "q = (1/4, 1/4, 0)", "percent_of_zone": 25.0, "modes_as_cm-1_and_gruneisen_parameter": [[36, -2.2], [60, 0.1], [73, -0.3], [75, -0.2], [78, 0.1], [89, 1.4], [99, 0.2], [107, 0.3], [108, 0.8], [110, 0.2], [125, -0.5], [128, -0.2], [131, 0.0], [134, 0.2], [144, 0.0], [154, -0.2], [166, 0.3], [180, 0.49], [203, 0.58], [210, 0.51], [215, 0.34], [281, 1.41], [290, 1.49], [322, 1.34], [344, 2.08], [349, 2.12], [446, 1.83], [457, 1.8], [467, 1.79], [480, 1.4], [481, 1.49], [531, 1.35], [534, 1.65], [535, 1.16], [540, 0.79], [541, 1.18], [579, 1.59], [605, 1.5], [607, 1.0], [623, 0.92], [627, 1.23], [654, 1.36]]}, {"at": "q = (1/4, 1/4, 1)", "percent_of_zone": 25.0, "modes_as_cm-1_and_gruneisen_parameter": [[65, -1.1], [65, -1.1], [85, 0.0], [86, -0.1], [95, -0.4], [95, -0.3], [100, -0.1], [101, 0.0], [104, 0.6], [105, 0.6], [119, 0.3], [120, 0.3], [129, 0.4], [131, 0.4], [141, -0.2], [142, -0.2], [163, 0.0], [166, 0.1], [225, 1.05], [229, 0.96], [232, 1.21], [232, 1.09], [283, 1.13], [286, 1.17], [381, 1.64], [384, 1.65], [420, 2.13], [421, 2.14], [485, 1.34], [492, 1.33], [511, 1.49], [529, 1.53], [530, 1.56], [536, 1.53], [555, 1.13], [556, 1.21], [572, 1.33], [573, 1.29], [606, 0.99], [607, 0.99], [641, 1.35], [648, 1.32]]}]}, "measured": ["Measured: density 6.04 g/cm³ (paramelaconite, tetragonal).", "Measured: volume 12.09 Å³/atom (diffraction)."], "structure": {"origin_choice": 2, "cell": {"a": 5.799, "c": 9.846}, "sites": [["Cu", "8c", 0, 0, 0], ["Cu", "8d", 0, 0, 0.5], ["O", "4a", 0, 0.75, 0.125], ["O", "8e", 0, 0.25, 0.1366]], "relaxed_in": "r²SCAN", "starting_structure": "a measured one from the Crystallography Open Database"}, "ground_state": {"method": "r²SCAN", "program": "dft", "energy_above_hull_meV_per_atom": 13, "magnetic_order": "antiferromagnetic"}, "notes_on_the_results": {"notes": ["As a check, a set that samples the zone more coarsely (2 special wavevectors, in supercells of up to 84 atoms) gives a mean coefficient of 4.8 × 10⁻⁶/K and a mean Grüneisen parameter of 0.66, both at 300 K. Along an axis the two sets' coefficients differ by up to 0.5 × 10⁻⁶/K. Both sets were chosen by the learned potential PET-OMat, which gives 3.8 × 10⁻⁶/K for the mean coefficient at 300 K, on a structure that the potential relaxed and DFT didn't.", "In the coarser set of wavevectors, the Grüneisen parameters of the groups of modes differ by up to 0.07, and their mean frequencies by up to 4%.", "Modes with a negative Grüneisen parameter cancel 12% of what the rest adds to the mean coefficient. In the coarser set that share is 15%.", "In DFT the crystal has no imaginary mode at the wavevectors that were calculated for these numbers, near the volume that zero-point motion gives it. It is stable throughout the zone in the learned potential PET-OMat, on a structure that the potential relaxed and DFT didn't.", "A separate calculation of its harmonic spectrum, by frozen waves, found no imaginary mode at its own wavevectors.", "The remaining notes are on the crystal's structure and ground state.", "In its magnetic order, a distortion strains the crystal by up to 0.4% and shifts atoms by up to 0.02 Å, which is averaged out in the structure that is given.", "Without a U, the gap in r²SCAN of a compound with moments on an open d shell can be several times too narrow."]}, "run_times": {"this_property": ["The learned potential PET-OMat, relaxation, and quasi-harmonic phonons in supercells (14-atom unit cell): 96 s on 4 vCPUs (AMD EPYC).", "r²SCAN single point, 267 runs (spin-polarised): from 24 s (28 atoms, 150 k-points) to 12 min (56 atoms, 90 k-points) on 16 vCPUs, summing to 21 h.", "r²SCAN single point, 21 runs (84 atoms, 60 k-points, spin-polarised): 4.7 to 6.2 min each on 32 vCPUs (AMD EPYC), summing to 1.8 h.", "Together these used 402 vCPU-hours."]}}